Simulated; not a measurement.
{"property": "migration barrier of a dopant or an impurity", "host": "GeO2", "host_structure": "rutile", "guest": "He", "defect": "interstitial He", "charge": 0, "unpaired_electrons": 0, "choice_of_charge": "Only this charge was tried. It needn't be the stable one at a given Fermi level.", "definition": "The highest point of the lowest path that was found on which the guest can travel without end in at least one direction, counted from the defect's lowest form (a form is a relaxed local minimum), at a fixed charge and spin. As for diffusion in equilibrium, the path needn't pass through that form, though a guest that starts there has to get out of it first. The guest may take a host atom's site while that atom stays beside it (within 3.3 Å for the lowest form, unless the path has a lower one, and about 4.7 Å on the way, or 0.3 Å more in the larger cell). It leaves out the energy to form the defect, and any trapping at others.", "method": "Plane-wave PAW DFT in our DFT code, on the host's r²SCAN lattice, with the supercell fixed and all atoms free. Forms were relaxed from many starts and joined by climbing-image elastic bands, in r²SCAN at 420 eV, in 96 sites with one mean-value k-point. The search then went on from its low forms and hops in 288 sites with one mean-value k-point. In all it took 54 relaxations and 26 bands in r²SCAN. r²SCAN's barrier is from single points on the deciding structures, at 520 eV with 2×2×2 k-points. HSE06's adds to each of those the change from r²SCAN to HSE06 in the 96-site cell, where both relaxed the forms and the bands. HSE06 had no search of its own. The barrier has no spin polarisation. Single points at 420 eV, with the searches' k-points, then tested the lowest form and the highest saddle against r²SCAN's triplet and, if that lay under 2.5 eV above, against a start with opposite spins. Warnings about magnetism can come from those. There is no zero-point, thermal, spin–orbit or added dispersion term.", "known_errors": "Against measured barriers of interstitials, r²SCAN missed 13 in covalent semiconductors, mostly silicon, by 0.11 eV on average (at worst 0.75 too low); 5 of H, Li and He in TiO₂, SnO₂ and In₂O₃ by 0.42 eV on average (at worst 1.15 too low); and 10 loosely measured ones, most in nitrides, by 0.43 eV on average (at worst 1.15 too low). HSE06 did about as well. None was of a halogen or in HfO₂, ZrO₂ or Al₂O₃, and a measured barrier can include trapping or be along a harder direction. The search can miss a lower form or path. A second one, with other random starts and twice the effort, moved 3 of 97 barriers by over 0.1 eV. VASP, on the same structures, came within 0.02 eV of 18 r²SCAN barriers of closed-shell defects in hosts with a gap, on average, and 0.11 at worst.", "migration_barrier_eV": {"r2SCAN": 0.16, "HSE06": 0.15}, "r2SCAN_barrier_is_for_travel": "along [0 0 1]", "directions": {"about": "These are r²SCAN's as relaxed, and those by extent count from form A. Directions and planes are in the conventional cell, and stand for their equivalents, which together may span more dimensions than one path does. All but the lowest had a lighter search, and so are upper bounds.", "r2SCAN_barriers_by_extent_of_travel_eV": {"along [0 0 1]": 0.16, "in all three dimensions": 2.0}}, "path": {"about": "Structures and energies here are r²SCAN's as relaxed, before the final single points, and energies count from form A. A letter stands for all of a form's copies by symmetry, and a hop may be taken either way. Up to five of the lowest forms are listed, with those on the path. Other atoms than those named may lie well off their sites.", "forms": {"A": {"r2SCAN_energy_eV": 0.0, "is": "He between the sites. Nearest to the guest are 2 O at 1.87 Å, 4 O at 2.12 to 2.13 Å and 2 Ge at 2.25 Å."}}, "hops": [{"hop": 1, "between": ["A", "A"], "largest_moves": "He by 1.4 Å", "r2SCAN_energies_along_it_eV": [0.0, 0.09, 0.16, 0.09, 0.0], "is_the_highest": true}], "a_sequence_of_hops_that_repeats": [1], "at_the_highest_saddle": "Nearest to the guest are 4 O at 1.92 Å and 4 Ge at 2.37 Å."}, "r2SCAN_as_relaxed_by_sites_in_the_supercell_eV": {"96": 0.17, "288": 0.16, "96, for the larger cell's form and saddle": 0.17}, "structures": {"about": "The cells are the host's r²SCAN ones. The atoms are those within 4.5 Å of the guest, in Å from it, as r²SCAN relaxed them. The saddle needn't lie beside the lowest form.", "space_group": "P4_2/mnm (136)", "conventional_cell_ang": [[4.41, 0.0, 0.0], [0.0, 4.41, 0.0], [0.0, 0.0, 2.87]], "supercell_ang": [[8.821, 8.821, 8.609], [8.821, -8.821, -8.609], [-8.821, 8.821, -8.609]], "lowest_form": ["He 0.00 0.00 0.00", "O -1.56 1.04 0.01", "O 1.56 -1.04 0.01", "O -0.85 -1.34 -1.40", "O 0.85 1.34 -1.40", "O -0.85 -1.34 1.43", "O 0.85 1.34 1.43", "Ge 0.02 -2.25 0.01", "Ge -0.02 2.25 0.01", "Ge -2.24 0.03 -1.42", "Ge 2.24 -0.02 -1.42", "Ge -2.24 0.02 1.44", "Ge 2.24 -0.02 1.44", "O -3.07 -0.86 0.01", "O 3.07 0.86 0.01", "O 1.36 -0.86 -2.85", "O -1.36 0.87 -2.85", "O -1.36 0.86 2.87", "O 1.36 -0.86 2.87", "O 0.84 -3.09 -1.43", "O -0.84 3.09 -1.43", "O 0.84 -3.09 1.46", "O -0.84 3.09 1.46", "Ge -0.01 -2.20 -2.85", "Ge 0.01 2.20 -2.85", "Ge -0.01 -2.20 2.88", "Ge 0.01 2.20 2.88", "O -1.35 -3.56 0.01", "O 1.36 3.56 0.01", "O -3.61 1.34 -1.44", "O 3.61 -1.34 -1.44", "O -3.61 1.34 1.47", "O 3.61 -1.34 1.47", "O -3.06 -0.86 -2.85", "O 3.06 0.86 -2.85", "O -3.06 -0.86 2.88", "O 3.06 0.86 2.88"], "highest_saddle": ["He 0.00 0.00 0.00", "O -1.49 0.98 -0.73", "O 1.49 -0.98 -0.73", "O -0.98 -1.49 0.73", "O 0.98 1.49 0.73", "Ge 0.00 2.26 -0.71", "Ge 0.00 -2.26 -0.71", "Ge 2.26 0.00 0.71", "Ge -2.26 0.00 0.71", "O -0.84 -1.32 -2.12", "O 0.84 1.32 -2.12", "O 1.32 -0.84 2.12", "O -1.32 0.84 2.12", "Ge 2.22 -0.02 -2.15", "Ge -2.22 0.02 -2.15", "Ge -0.02 -2.22 2.15", "Ge 0.02 2.22 2.15", "O -3.08 -0.85 -0.73", "O 3.08 0.85 -0.73", "O 0.85 -3.08 0.73", "O -0.85 3.08 0.73", "O 0.84 -3.08 -2.16", "O -0.84 3.08 -2.16", "O -3.08 -0.84 2.16", "O 3.08 0.84 2.16", "O -1.35 -3.59 -0.73", "O 1.35 3.59 -0.73", "O 3.59 -1.35 0.73", "O -3.59 1.35 0.73", "O -1.35 0.86 -3.58", "O 1.35 -0.86 -3.58", "O -0.86 -1.35 3.58", "O 0.86 1.35 3.58", "Ge -0.01 -2.20 -3.58", "Ge 0.01 2.20 -3.58", "Ge 2.20 -0.01 3.58", "Ge -2.20 0.01 3.58", "O -3.59 1.35 -2.16", "O 3.59 -1.35 -2.16", "O 1.35 3.59 2.17", "O -1.35 -3.59 2.17"]}, "warnings_in_any_run_including_those_set_aside": {"cutoff_below_recommended": "The cutoff of 420 eV is below the recommended 700 eV.", "lost_moment": "An atom or the cell lost its initial magnetic moment."}, "run_times": ["a first look at one charge, with several r²SCAN relaxations side by side, in our DFT code (97 atoms): 173 s on 16 vCPUs (AMD EPYC).", "a stretch of the search, which is many r²SCAN relaxations and elastic bands, in our DFT code, 2 runs (97 to 289 atoms): 2,002 to 3,330 s each on 16 vCPUs (AMD EPYC).", "r²SCAN single point, in our DFT code, 2 runs (97 atoms): 17 to 20 s each on 16 vCPUs (AMD EPYC).", "r²SCAN single point, at the higher cutoff and on the finer mesh, in our DFT code, 2 runs (289 atoms): 348 to 387 s each on 16 vCPUs (AMD EPYC).", "relaxations in r²SCAN and then in HSE06, in our DFT code (97 atoms): 170 s on 16 vCPUs (AMD EPYC).", "elastic bands in r²SCAN and then in HSE06, with their ends' relaxations, in our DFT code (97 atoms): 388 s on 16 vCPUs (AMD EPYC).", "HSE06 single point, in our DFT code (97 atoms): 154 s on 16 vCPUs (AMD EPYC).", "r²SCAN single points that test a closed shell against spin-polarised states, in our DFT code, 3 runs (97 to 289 atoms): 50 to 334 s each on 16 vCPUs (AMD EPYC)."]}